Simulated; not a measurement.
{"formula": "Fr2AgAmI6", "space_group": "Fm-3m", "property": "relaxed structure and formation energy", "method": {"name": "r²SCAN+rVV10", "program": "dft", "known_error": "On compounds of Pa to Cm in our tests, with or without rVV10, it missed over 50 measured formation enthalpies by 0.07 to 0.08 eV per atom and 147 volumes by 2.2% on average."}, "notes": ["DFT took every step of the relaxation. No distortion of lower symmetry was looked for, except any that an order of spins or orbitals brings, so the crystal may be unstable against one.", "The values with spin–orbit coupling rest on a further run, with no atom moved and the spins started along c. All the others leave it out. With Pa to Cm we haven't tested the coupling's effect on the formation energy against measurement, and it can differ much between functionals and between programs.", "The hull is built from a list of measured and predicted phases of these elements, in the same method. Most of those were relaxed by a learned potential and then loosely by DFT, which in a few left the potential's cell as it was.", "The density takes Am's mass number as 243.", "The states at the Fermi level are averaged over about 0.1 eV.", "Our list of phases has no other structure of this formula, so none was compared.", "Nearly all the compounds of Am and Fr from which the hull is built are copies of like elements' compounds, so a missing competing phase is likelier than usual.", "A partly filled 5f shell has several states in r²SCAN, and a calculation can end in one that is up to 0.1 eV per atom above the lowest, with another gap and another ranking of the magnetic orders. In our tests, r²SCAN's volumes for metals with moments on americium ran from 4 to 15% too large. In our tests against measurement, r²SCAN bound trivalent americium too weakly, by about 0.8 eV for each Am atom, and tetravalent by 0.4. So it can make americium divalent where it really isn't.", "The moments on americium are the spins alone, without the orbital moment. In trivalent americium, the usual kind, the orbital moment cancels the spin, so americium may really have no moment.", "Francium and americium have no stable isotopes, so this crystal is radioactive.", "DFT can miss strong correlation in the 5f bands of americium, so the real states at the Fermi level may be quite different.", "Without a U, r²SCAN+rVV10 can turn an insulating oxide or halide with moments into a metal.", "r²SCAN+rVV10 can give a metal moments that are too large, or that the real one lacks, and can choose the wrong order."], "caution": "Some of these results are doubtful; see the notes after them.", "structure": {"cell": {"a": 12.071}, "sites": [["Fr", "8c", 0.25, 0.25, 0.25], ["Ag", "4a", 0, 0, 0], ["Am", "4b", 0.5, 0.5, 0.5], ["I", "24e", 0.2457, 0, 0]], "relaxed_in": "r²SCAN+rVV10", "before_relaxation": {"source": "a guess, made by putting other elements into another crystal's structure, with its cell estimated from like compounds, by learned potentials and a fit to DFT's volumes", "space_group": "Fm-3m", "cell": {"a": 12.311}, "sites": [["Fr", "8c", 0.25, 0.25, 0.25], ["Ag", "4a", 0, 0, 0], ["Am", "4b", 0.5, 0.5, 0.5], ["I", "24e", 0.2476, 0, 0]]}}, "values": {"formation_energy_eV_per_atom": -1.309, "energy_above_hull_meV_per_atom": 6, "band_gap_eV": 0.0, "states_at_fermi_level_per_eV_per_atom": 0.54, "unenhanced_sommerfeld_coefficient_mJ_per_K2_per_mol_of_atoms": 1.27, "density_g_per_cm3": 5.89, "volume_Å3_per_atom": 43.97, "magnetic_order": "ferromagnetic", "kind_of_order_is_decided_in_this_method": false, "net_moment_μB_per_formula_unit": 6.0, "formation_energy_with_spin_orbit_eV_per_atom": -1.306, "band_gap_with_spin_orbit_eV": 0.0, "states_at_fermi_level_with_spin_orbit_per_eV_per_atom": 0.59, "dimensions_of_bonding": 3, "is_polar": false, "nearest_neighbours_Å": {"Ag–I": 2.97, "Am–I": 3.07, "Fr–I": 4.27}, "neighbours": {"Fr": "12 I at 4.27 Å [FrI₁₂ cuboctahedron]", "Ag": "6 I at 2.97 Å [AgI₆ octahedron]", "Am": "6 I at 3.07 Å [AmI₆ octahedron]", "I": "1 Ag at 2.97 Å, 1 Am at 3.07 Å and 4 Fr at 4.27 Å"}, "lowest_mixture_of_other_formulas": [{"formula": "Fr3AmI6", "space_group": "P4_2/m", "share_of_atoms": 0.667, "formation_energy_eV_per_atom": -1.62, "structure_is_by_analogy": true}, {"formula": "AgI", "space_group": "P6_3mc", "share_of_atoms": 0.2, "formation_energy_eV_per_atom": -0.269, "structure_is_from": "the Materials Project"}, {"formula": "AmI3", "space_group": "Cmcm", "share_of_atoms": 0.133, "formation_energy_eV_per_atom": -1.357, "structure_is_by_analogy": true}], "energy_above_that_mixture_meV_per_atom": 6}, "notes_on_the_results": {"notes": ["Through its 6 I, Ag shares corners with 6 Am. Through its 6 I, Am shares corners with 6 Ag. That count leaves out Fr.", "The formation energy is relative to bcc Fr (a calculated form, as the solid has never been made), fcc Ag, double hcp Am (antiferromagnetic in r²SCAN+rVV10, unlike the real metal) and solid I₂.", "The relaxed crystal is itself among the listed phases, one built by analogy with a form of Cs₂AgNdI₆.", "The magnetic order is undecided, since the lowest states are too close to rank with confidence."]}, "run_times": {"relaxation_and_ground_state": ["r²SCAN+rVV10 single point, 7 runs (10 atoms, spin-polarised): from 46 s (3×3×3 k-mesh, light settings) to 2.2 min (3×3×3 k-mesh) on 4 vCPUs (Intel Xeon), summing to 8.9 min.", "r²SCAN+rVV10 single point, 3 runs (20 atoms, spin-polarised): from 76 s (32 k-points, light settings) to 11 min (108 k-points) on 16 vCPUs (Intel Xeon), summing to 14 min.", "r²SCAN+rVV10 relaxation, 5 runs (spin-polarised): from 57 s (10 atoms, 6×6×6 k-mesh, 2 steps) to 61 min (20 atoms, 49 k-points, 9 steps) on 16 vCPUs, summing to 71 min.", "r²SCAN+rVV10 relaxation (20 atoms, 108 k-points, spin-polarised, 2 steps): 8.3 min on 32 vCPUs (Intel Xeon).", "r²SCAN+rVV10 single point with band energies, 2 runs (10 atoms, 6×6×6 k-mesh, spin-polarised): 42 s (bands at 29 k-points) and 78 s (bands at 5 k-points) on 16 vCPUs (Intel Xeon).", "r²SCAN+rVV10 single point with density of states (10 atoms, 4×4×4 k-mesh, 8×8×8 k-mesh for the density of states, spin-polarised): 71 s on 16 vCPUs (Intel Xeon).", "r²SCAN+rVV10+SOC single point with density of states (10 atoms, 4×4×4 k-mesh, 8×8×8 k-mesh for the density of states): 8.8 min on 16 vCPUs (Intel Xeon).", "Together these used 31 vCPU-hours."]}}